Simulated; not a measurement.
{"formula": "YNb2Fe2", "space_group": "I4/mmm", "property": "Bader charges", "method": {"name": "r²SCAN, with Bader's analysis of the density", "program": "our DFT code", "known_error": "In our tests on over 100 crystals, our DFT code's and VASP's mean charges of an element differed by 0.01 e in the median, and by about 0.3 e at most, in perchlorates, where our DFT code's match a calculation with all the electrons."}, "notes": ["A Bader charge is not an oxidation state: in a salt it's usually smaller, and in an alloy it also counts how the atoms share the space.", "Our own script averages the atoms' charges, and gives any maximum of the density on a bond between two like atoms of a non-metal or metalloid to those atoms.", "Electrons between the atoms, as in an electride, count as an atom's unless the density has a maximum there.", "The remaining notes are on the crystal's structure and ground state.", "r²SCAN puts the magnetic metals Cr, Fe and Co too low in energy beside many of their compounds, so one that has been made can seem unstable, most of all where that element is among its competing phases.", "r²SCAN can give a metal moments that are too large, or that the real one lacks, and can choose the wrong order."], "structure": {"cell": {"a": 4.256, "c": 9.992}, "sites": [["Y", "2a", 0, 0, 0], ["Nb", "4d", 0, 0.5, 0.25], ["Fe", "4e", 0, 0, 0.3864]], "relaxed_in": "r²SCAN", "starting_structure": "a calculated one from the Alexandria database"}, "values": {"mean_charges_e": {"Y": 1.63, "Nb": 0.45, "Fe": -1.26}, "mean_basin_volumes_Å3": {"Y": 15.7, "Nb": 17.9, "Fe": 19.5}}, "ground_state": {"method": "r²SCAN", "program": "our DFT code", "energy_above_hull_meV_per_atom": 181, "magnetic_order": "antiferromagnetic"}, "run_times": {"this_property": ["Our DFT code, r²SCAN single point with Bader charges (5 atoms, 972 k-points, spin-polarised): 1.8 min on 4 vCPUs (AMD EPYC)."]}}